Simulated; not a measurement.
{"formula": "GdCl2", "space_group": "R3m", "property": "magnetic ground state among collinear orders", "method": {"name": "r²SCAN+rVV10", "program": "dft", "known_error": "On compounds whose moments are Gd's in our tests, it told rightly whether a magnet has a net moment or is an antiferromagnet in 74 of 88, and gave a net moment to 14 of the 68 antiferromagnets. Its competing phases and elements may have used any of our builds. Put on one zero, their energies agreed within 0.13 meV per atom in nine of ten, but about one magnetic run in fifty ended in another state."}, "notes": ["The moments are spins alone, and a site's is that within a sphere whose radius is about 0.4 of its atom's shortest bond."], "caution": "Some of these results are doubtful; see the notes after them.", "values": {"magnetic_order": "ferromagnetic", "kind_of_order_is_decided_in_this_method": false, "net_moment_μB_per_formula_unit": 8.0, "magnetisation_T": 1.2, "site_moments_μB": {"Gd": 7.3}, "list_of_orders": [{"order": "parallel spins", "energy_meV_per_magnetic_atom": 0}, {"order": "spins opposed in none of the Gd–Gd pairs at 3.73 Å, none at 6.46 Å and all at 6.81 Å", "energy_meV_per_magnetic_atom": 0.3}, {"order": "spins opposed in 1/3 of the Gd–Gd pairs at 3.73 Å, 2/3 at 6.46 Å and 1/6 at 6.81 Å", "energy_meV_per_magnetic_atom": 59}, {"order": "spins opposed in 2/3 of the Gd–Gd pairs at 3.73 Å, 2/3 at 6.46 Å and 1/3 at 6.81 Å", "energy_meV_per_magnetic_atom": 129}]}, "structure": {"cell": {"a": 3.731, "c": 19.39}, "sites": [["Gd", "3a", 0, 0, 0], ["Cl", "3a", 0, 0, 0.2432], ["Cl", "3a", 0, 0, 0.4234]], "relaxed_in": "r²SCAN+rVV10", "starting_structure": "a calculated one from the Alexandria database"}, "ground_state": {"method": "r²SCAN+rVV10", "program": "dft", "energy_above_hull_meV_per_atom": 0}, "notes_on_the_results": {"notes": ["By their coarse meshes of k-points, the list's energies can be several meV off.", "The magnetic order is undecided, since the lowest states are too close to rank with confidence. One of them has opposed spins and no net moment, and the values are for another.", "This is the lowest state found from 11 collinear starts. The list's distances and energies, per Gd, are from rougher runs with fewer k-points, on the structure relaxed from parallel spins. With the two compared states relaxed and with the full k-points, the best other state lies 0.4 meV per Gd higher. The gap depends on the order: in r²SCAN+rVV10 and on the same k-points, another state, with opposed spins and no net moment, has a gap that is 0.27 eV wider. The list leaves out further states, from +129 up.", "At its size, the gap in r²SCAN+rVV10 is typically 20 to 40% too narrow, by our tests, and can be under half the real one."]}}